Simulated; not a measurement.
{"formula": "Rb3GaO3", "space_group": "C2/m", "property": "electronic permittivity and Born charges", "method": {"name": "HSE06 perturbation theory, with the ions held, on the structure from r²SCAN", "program": "dft", "known_error": "In our tests of HSE06 on 19 crystals without moments, the electronic permittivity was typically 2% from the measured one, and at worst 35% too low."}, "notes": ["The indices and the reflectance, at normal incidence, hold well below the gap and above the vibrations, and the polarisability is by Clausius and Mossotti's relation. A single permittivity is a mean over directions, and the single index and the reflectance follow from the mean electronic permittivity. The principal indices are listed lowest first, and the birefringence is their spread.", "Tensors have x along a and y in the plane of a and b, and a Born tensor is that of the atom at its site's listed position, with a row for each direction of the field. An element's sites are numbered in the structure's order.", "The structure's stability wasn't tested in HSE06.", "The remaining notes are on the crystal's structure and ground state.", "The gap in r²SCAN is typically 20 to 30% too narrow, by our tests."], "structure": {"cell": {"a": 7.403, "b": 11.461, "c": 6.795, "beta": 103.7}, "sites": [["Rb", "4g", 0, 0.1935, 0], ["Rb", "4h", 0, 0.2624, 0.5], ["Rb", "4i", 0.3719, 0, 0.1539], ["Ga", "4i", 0.1644, 0, 0.6483], ["O", "4i", 0.097, 0, 0.356], ["O", "8j", 0.2163, 0.368, 0.2342]], "relaxed_in": "r²SCAN", "starting_structure": "a calculated one from the Materials Project"}, "values": {"electronic_permittivity": 2.8, "refractive_index": 1.67, "principal_refractive_indices": [1.644, 1.671, 1.7], "birefringence": 0.055, "reflectance_below_the_gap": 0.063, "electronic_polarisability_Å3_per_formula_unit": 12.5, "electronic_permittivity_tensor": [[2.79, 0, 0.09], [0, 2.79, 0], [0.09, 0, 2.8]], "born_charges_e": [{"site": "Rb1", "mean": 1.23, "tensor": [[1.15, 0, -0.01], [0, 1.26, 0], [-0.04, 0, 1.28]]}, {"site": "Rb2", "mean": 1.17, "tensor": [[1.23, 0, -0.03], [0, 1.2, 0], [0, 0, 1.09]]}, {"site": "Rb3", "mean": 1.21, "tensor": [[1.38, 0, -0.05], [0, 1.02, 0], [-0.05, 0, 1.21]]}, {"site": "Ga", "mean": 2.25, "tensor": [[2.15, 0, 0.63], [0, 2.33, 0], [0.65, 0, 2.28]]}, {"site": "O1", "mean": -1.96, "tensor": [[-2.2, 0, 0.02], [0, -1.48, 0], [-0.03, 0, -2.2]]}, {"site": "O2", "mean": -1.95, "tensor": [[-1.86, -0.22, -0.28], [-0.2, -2.17, -0.18], [-0.27, -0.21, -1.83]]}]}, "ground_state": {"method": "r²SCAN", "program": "dft", "energy_above_hull_meV_per_atom": 0, "magnetic_order": "none"}, "run_times": {"this_property": ["HSE06 single point (14 atoms, 12 k-points): 6 s on 16 vCPUs (AMD EPYC).", "HSE06 DFPT permittivity and Born charges with their ground state (14 atoms, 12 k-points, further k-points of its own for the field's response): 83 s on 16 vCPUs (Intel Xeon).", "Together these used 24 vCPU-minutes."]}}